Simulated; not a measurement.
{"formula": "Ba2ZnSn2", "space_group": "C2/m", "property": "optical response and colour of a metal", "method": {"name": "r²SCAN", "program": "dft", "known_error": "In our tests on 21 metals, its reflectance near 633 nm missed the measured one by 4 percentage points in the median, but by 19 to 28 in copper, TiN and AuAl₂, and in an earlier test by 38 in VN."}, "notes": ["The spectrum is that of independent particles, without local fields or spin–orbit coupling. The free electrons' damping isn't calculated, but taken as 0.1 eV. The transitions between bands are smeared by 0.1 eV, and their lifetimes, which would smooth peaks and dips, are left out.", "A reflectance is a flat surface's at normal incidence, and the colour is that of its mirror reflection in daylight. They and ε are means over polarisations. The film is free-standing and has that mean ε, and the sunlight is AM1.5G. The sphere is far smaller than the wavelength, and a value for a range is a mean over photon energy.", "The lowest plasmon is taken as the first energy at which ε₁ rises through zero with an ε₂ under 2, or under 5 if that zero is sharp. The strongest peak of energy loss can lie far higher. Over 8 eV ε₁ often grazes zero, so the plasmon can be many eV wide, and another zero could have counted. Its energy hasn't been tested against measurement."], "structure": {"cell": {"a": 12.802, "b": 4.882, "c": 12.36, "beta": 115.7}, "sites": [["Ba", "4i", 0.1033, 0, 0.4058], ["Ba", "4i", 0.2927, 0, 0.8514], ["Zn", "4i", 0.4418, 0, 0.1876], ["Sn", "4i", 0.0436, 0, 0.9102], ["Sn", "4i", 0.3887, 0, 0.3823]], "relaxed_in": "r²SCAN", "starting_structure": "a calculated one from the Alexandria database"}, "values": {"unscreened_plasma_energy_of_free_electrons_eV": 1.61, "least_unscreened_plasma_energy_over_polarisations_eV": 0.82, "polarisation_of_plasmon_and_onset": "in the direction in which the crystal conducts best", "lowest_plasmon_eV": 10.06, "interband_onset_eV": null, "reflectance_percent": {"450 nm": 44, "550 nm": 46, "633 nm": 45, "650 nm": 45}, "permittivity_at_633_nm": {"ε1": 6.3, "ε2": 16}, "interband_ε2": {"0.5 eV": 12, "0.75 eV": 19, "1 eV": 15, "1.25 eV": 14, "1.5 eV": 16, "2 eV": 16, "3 eV": 12, "5 eV": 5.9}, "colour_CIELAB": {"L*": 73, "a*": -1, "b*": 1, "C*": 1}, "sunlight_absorbed_by_an_opaque_piece_percent": 56, "daylight_through_a_10_nm_film_percent": 29, "width_of_hyperbolic_range_eV": 0.08, "absorption_of_a_small_sphere_in_water_um2_per_um3": {"400 to 700 nm": 15, "700 to 1350 nm": 5.2}, "mean_interband_ε2_from_800_to_2500_nm": 15}, "ground_state": {"method": "r²SCAN", "program": "dft", "energy_above_hull_meV_per_atom": 70, "magnetic_order": "none"}, "notes_on_the_results": {"notes": ["The free electrons' plasma energy is 1.61 eV (2.2 along b, 1.6 at 14° from c and 0.8 at 11° from a). The plasmon is given for light polarised in the direction in which the crystal conducts best. That polarisation's ε₁ first rises through zero at 0.50 eV, but with an ε₂ of 14 that is too damped to count as a plasmon. The lowest zero that is sharp, or has little loss, is the plasmon at 10.06 eV.", "Up to 8 eV, the mean ε₂ of the transitions between bands has local peaks of 19 at 0.8 eV and 16 at 1.9 eV. For light polarised in the direction in which the crystal conducts best, the ε₂ of the transitions between bands is already over 1 at 0.3 eV, the lowest energy that is looked at, so no onset is given. A clear window, in which it stays under 1 just above the plasmon, is looked for only where the plasmon lies under 5 eV.", "At 633 nm, by axis, ε is 3.8 + 19i at 6° from c, 7.4 + 16i along b and 7.7 + 13i nearly perpendicular to the bc plane. Depending on the polarisation, the reflectance runs from 40 to 50%, a contrast of 11 points by the unrounded values.", "The absorption of a small sphere of it in water has no strong, clear peak between 0.5 and 5 eV, but rises to 87 μm² per μm³ by 5 eV. The sphere's plasmon needs ε₁ near −3.5 and a small ε₂.", "From 0.3 eV, the lowest energy that is looked at, to 0.38 eV the crystal is hyperbolic: ε₁ is negative for one polarisation and positive for another, and in both larger in size than ε₂. The loss matters least at 0.32 eV, where ε is −38 + 33i along b and 19 + 9.5i at 3° from a. Its upper end is set by the negative ε₁, and just beyond it ε is −19 + 20i along b."]}, "run_times": {"this_property": ["r²SCAN single point with independent-particle optics (10 atoms, 200 k-points, 100-point k-mesh for the optics, 174 bands, k·p interpolation between the k-points): 97 s on 16 vCPUs (Intel Xeon)."]}}